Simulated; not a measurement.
{"fragment": "CCHCH2CCCHCHC", "formula": "C8H5", "face": "Ir(211)", "about": "Part of a network of reactions for the thermal atomic layer deposition of Ir on itself. The slab was cut from the crystal at rev-vdW-DF2's lattice (a = 3.859 Å), and is 8.5 Å thick, with its lowest 50% of atoms held. It has (111) terraces three atoms wide, between (100) steps. In rev-vdW-DF2's tests of this slab with Cl, CO and an adatom, a finer k-mesh than the energies' moved an energy of adsorption by up to 0.008 eV (0.4%), a wider cell (where the site was the same) by 0.009 eV (0.5%), and more held layers by 0.02 eV (1.2%), where the percentages are of those energies' mean size.", "method": "Plane-wave PAW DFT. rev-vdW-DF2 made the structures and vibrations, from starts that learned potentials proposed, and r²SCAN+rVV10, optB88-vdW and RPBE are single points on those structures. optB88-vdW is close kin to rev-vdW-DF2, so their agreement shows little, and RPBE has no dispersion, so it binds large fragments too weakly. A star marks what is adsorbed. Each fragment is alone in its cell on a clean face, where a film that grows is crowded and rough. Energies are electronic, with no zero-point energy unless they say so. The slab is Ir72, with its lowest 36 atoms held, in a cell of 1.09 nm² by 25 Å, with a dipole correction. Its k-mesh is 2×2 shifted for structures and 3×3 shifted for energies, which are extrapolated from a Gaussian smearing of 0.2 eV. Each energy had a search for lower electronic states. rev-vdW-DF2's also tested for a magnet, and the other methods have spin only where it found one. Free molecules and solids were relaxed in rev-vdW-DF2 too, in cells and meshes of their own, and each method has one cutoff for them and the slab. Atoms count as bonded within 1.22 times the sum of their covalent radii plus 0.1 Å, and hollows of different stacking aren't told apart. Wavenumbers are with the slab held still, so by the reduced mass the stretch of a bond to one of its atoms is too low, by up to about half where that atom is much the lighter.", "search": "The learned potential PET-MAD relaxed 112 starts, which were made by docking it at random sites. It then tried 96 changes to the lowest. Another learned potential relaxed 144 more starts. DFT relaxed 6 of the proposed structures.", "known_errors": ["Against 9 binding energies of H, O and small molecules on Ru, Rh and Ir, derived from measurements, the mean absolute error was 0.33 eV (29% of the mean size) in rev-vdW-DF2, 0.49 (43%) in r²SCAN+rVV10, 0.33 (29%) in optB88-vdW and 0.29 (25%) in RPBE. In rev-vdW-DF2, all of them were too strong. RPBE's error is mostly that of NH₃ and two alkanes, which it binds too weakly or not at all. In rev-vdW-DF2, 7 differences between them of over 0.2 eV (0.61 on average) were 25% off, and 100% had the right sign. So rev-vdW-DF2 missed our pass mark (0.2 eV and 25%, with differences under 50% off and 85% right in sign). Trends between faces are barely tested. No measured case had a halogen, a precursor or a large ligand, or was on Mo or a compound.", "A random 75 early fragments were searched again, about three times as hard and from another seed. In rev-vdW-DF2 that found a state over 0.1 eV lower (3% of a mean formation energy) in 6 of them, by at most 0.8 eV. The larger ones among them had had about 50 to 65 starts on PET-MAD, where later ones have 112."], "first_starts_that_became_something_else_on_PET-MAD": {"cyclo[C(CHCHC)CCH2CHC]*": 2, "cyclo[CCH(CCCH2CHC)CH]*": 2, "CCHCHCCCH2CC* + H*": 1, "CHCCH2CCCHCHC*": 1, "others": 4}, "formation_energy_eV": {"reaction": "8 CH4(g) → CCHCH2CCCHCHC* + 13.5 H2(g)", "rev-vdW-DF2": 7.1, "r²SCAN+rVV10": 7.76, "optB88-vdW": 7.51, "RPBE": 10.21, "range": "3.11 eV, 38% of their mean size (0.66 eV without RPBE)", "signs": "agree"}, "in_rev-vdW-DF2": {"bonded": "C to 3 Ir (×2); C to 1 Ir (×3); C to 2 Ir (×2)", "bonds_to_the_slab_Å": {"C1–Ir(s)": [1.99, 2.01, 2.09], "C2–Ir(s)": [2.35], "C4–Ir(s)": [2.18], "C6–Ir(s)": [2.08, 2.16], "C7–Ir(s)": [2.09, 2.1], "C11–Ir(s)": [2.29], "C13–Ir(s)": [2.0, 2.02, 2.15]}, "own_bonds_Å": {"C1–C2": 1.46, "C2–C4": 1.47, "C4–C6": 1.44, "C6–C7": 1.45, "C7–C8": 1.52, "C8–C11": 1.52, "C11–C13": 1.41}, "bader_charge_e": -0.99, "bader_charges_e": {"C1": -0.34, "C2": -0.06, "C4": -0.07, "C6": -0.2, "C7": -0.19, "C8": 0.06, "C11": -0.05, "C13": -0.39}, "work_function_eV": {"clean": 5.53, "with_it": 4.63}, "d_band_centre_of_the_bonded_atoms_when_clean_eV": -2.11, "largest_move_of_a_slab_atom_Å": 0.19, "wavenumbers_cm-1": "185 245 277 296 311 359 365 416 422 440 496 508 542 551 639 660 697 792 812 835 873 924 944 997 1070 1102 1163 1189 1222 1243 1263 1358 1367 1396 2883 2938 3017 3018 3054", "poses_and_their_eV_above_it_on_the_structures_mesh": [["C to 3 Ir (×2); C to 1 Ir (×3); C to 2 Ir (×2)", 0.0], ["C to 2 Ir; C to 1 Ir (×3); C to 3 Ir", 0.32], ["C to 2 Ir (×3); C to 1 Ir; C to 3 Ir", 0.34], ["C to 2 Ir (×2); C to 1 Ir (×2); C to 3 Ir", 0.45], ["C to 2 Ir; C to 1 Ir (×3); C to 4 Ir", 0.58], ["C to 3 Ir (×2); C to 1 Ir (×3)", 0.72]], "structure_Å": "C1 0.00 0.00 0.13; C2 -0.56 -0.70 1.28; H3 0.11 -1.02 2.09; C4 -1.88 -0.14 1.63; H5 -2.28 -0.24 2.64; C6 -2.41 0.81 0.68; C7 -3.47 1.81 0.71; C8 -3.66 2.83 1.81; H9 -4.74 2.97 1.98; H10 -3.23 2.45 2.76; C11 -3.07 4.21 1.55; H12 -3.40 4.98 2.25; C13 -1.84 4.40 0.88; Ir(s) -1.46 0.75 -1.17; Ir(s) 0.69 -1.07 -1.40; Ir(s) 1.05 1.56 -0.58; Ir(s) -0.81 -2.70 0.07; Ir(s) -3.00 -1.17 0.08; Ir(s) -3.56 2.44 -1.30; Ir(s) -5.04 0.64 -0.01; Ir(s) -3.29 5.03 -0.58; Ir(s) -1.03 3.35 -0.61; Ir(s) -0.76 5.88 0.03"}, "run_times": ["a search for a fragment's poses with the learned potential PET-MAD (85 atoms): 1,038 s on 16 vCPUs (Intel Xeon).", "relaxations with a learned potential, and not DFT (85 atoms): 27 s on one shared H100.", "rev-vdW-DF2 relaxation of a slab, 7 runs (72 to 85 atoms): 37 to 229 s each on 16 vCPUs (AMD EPYC, Intel Xeon).", "rev-vdW-DF2 single point on a slab, with a search for lower electronic states, 3 runs (72 to 85 atoms): 23 to 790 s each on 16 vCPUs (AMD EPYC, Intel Xeon).", "r²SCAN+rVV10 single point on a slab, with a search for lower electronic states, 2 runs (72 to 85 atoms): 120 to 640 s each on 16 vCPUs (AMD EPYC, Intel Xeon).", "optB88-vdW single point on a slab, with a search for lower electronic states, 2 runs (72 to 85 atoms): 48 to 261 s each on 16 vCPUs (AMD EPYC, Intel Xeon).", "RPBE single point on a slab, with a search for lower electronic states, 2 runs (72 to 85 atoms): 37 to 45 s each on 16 vCPUs (AMD EPYC).", "rev-vdW-DF2 force constants of an adsorbate by finite differences in the DFT code, 3 runs (85 atoms): 395 to 1,266 s each on 16 vCPUs (AMD EPYC, Intel Xeon)."]}